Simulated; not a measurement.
{"material": "amorphous Nd₀.₆Ti₀.₄O₁.₇ on GaN", "family": "amorphous insulators on GaN and silicon carbide", "design": {"channel": "GaN", "host": "Nd", "guest": "Ti", "share": 0.4, "nitrogen": 0}, "what": "one periodic stack of amorphous Nd₀.₆Ti₀.₄O₁.₇ and GaN(0001), with two interfaces", "formula": "Ga120Nd24Ti16H18N120O77", "method": "Quenched from the melt with the learned potential PET-MAD, and partly relaxed in r²SCAN (our DFT code) with the channel's inner planes held. The barriers use this stack's line-up, HSE06 edges for the channel, and dielectric-dependent PBE0 edges for the vibrating glass. The channel is two mirrored halves, whose backs are capped with hydrogen and face each other across a gap.", "check_against_measurements": {"summary": "Barriers for holes were compared with 18 photoemission values from three groups, mostly of simple oxides on GaN. A change of insulator within one group's values was 0.63 eV off, against 1.03 eV for predicting no change, but among the metal oxides alone it was hardly better than predicting no change. Barriers for electrons failed the same check (1.6 eV off, no better than no change), and oxynitrides, the interface's own dipole and the other properties are unchecked.", "properties": {"barrier for holes": {"bar": "missed, with an error in a change of 0.63 eV, where 0.5 was allowed and predicting no change gives 1.03", "least_change_taken_as_resolved": "0.65 eV"}}, "failed": {"barrier for electrons": "an error in a change of 1.63 eV, against a bar of 0.50 and 1.60 for predicting no change"}}, "known_limit": "Against 12 measured cases on GaN and SiC, ten of this method's conduction edges were within about 0.8 eV, as often high as low. MgO's was about 3 eV too low, and that of an oxide of Al and Ti 1.5 eV too high. So a change in the barrier for electrons between insulators was no better than predicting none. Where our DFT code holds a lanthanide's 4f shell in the core, it uses pslibrary's PAW files with an added f projector. That projector was set by agreement with VASP, so a repeat in VASP isn't wholly independent.", "caveats": ["The learned potential treated Nd as La. DFT has Nd with its 4f shell in the core, so the edges leave out any 4f levels.", "By our own rule, a cell is partly crystallised if its cations' strongest Bragg peak is over half a perfect crystal's. Glassy ones have 0.15 to 0.4 of it, and some lie between.", "The hybrid's gaps of these glasses can miss those of real films by about 2 eV either way. Silica's is 9.9 eV against a measured 8.9 (Afanas'ev and Stesmans, 2000), and MgO's barriers on GaN are 2.3 eV for holes and 0.1 for electrons, against a measured 1.2 and 2.8 (Supardan and colleagues, 2019)."], "quench_ps": 13.8, "partly_crystallised": false, "strongest_bragg_peak_of_the_cations": 0.195, "barriers_ev": {"electrons": 1.337, "holes": 0.702}, "r2scan_gap_at_one_k_point_ev": 2.339, "largest_force_left_ev_angstrom": 0.095, "structure_from_learned_potential": {"lattice_angstrom": [[9.567, 5.524, 0.0], [-9.567, 5.524, 0.0], [0.0, 0.0, 46.845]], "sites_fractional": [["Ga", 0.0008, 0.4978, 0.5986], ["Ga", 0.1637, 0.8289, 0.5971], ["Ga", 0.9973, 0.9953, 0.5971], ["Ga", 0.1682, 0.3273, 0.5994], ["Ga", 0.3355, 0.6659, 0.5994], ["Ga", 0.3359, 0.1595, 0.6015], ["Ga", 0.4993, 0.5018, 0.5998], ["Ga", 0.6682, 0.8331, 0.5976], ["Ga", 0.5065, 0.9987, 0.5977], ["Ga", 0.6679, 0.3319, 0.599], ["Ga", 0.8322, 0.6644, 0.5987], ["Ga", 0.8361, 0.1679, 0.5981], ["N", 0.1682, 0.6631, 0.5853], ["N", 0.3356, 0.9951, 0.5858], ["N", 0.1695, 0.161, 0.5859], ["N", 0.3322, 0.4976, 0.5858], ["N", 0.5005, 0.8296, 0.5846], ["N", 0.4992, 0.3322, 0.5873], ["N", 0.6668, 0.6652, 0.5852], ["N", 0.8329, 0.0008, 0.5846], ["N", 0.6691, 0.1678, 0.5847], ["N", 0.8341, 0.4987, 0.5854], ["N", 0.9981, 0.8292, 0.5842], ["N", 0.0035, 0.3328, 0.5854], ["Ga", 0.1672, 0.6659, 0.5434], ["Ga", 0.3338, 0.0, 0.5437], ["Ga", 0.1677, 0.1662, 0.5439], ["Ga", 0.3332, 0.4998, 0.5439], ["Ga", 0.4997, 0.8325, 0.5431], ["Ga", 0.4995, 0.3331, 0.5444], ["Ga", 0.6666, 0.6662, 0.5434], ["Ga", 0.8331, 0.0003, 0.543], ["Ga", 0.6671, 0.1671, 0.5431], ["Ga", 0.8335, 0.4999, 0.5435], ["Ga", 0.9995, 0.8325, 0.5429], ["Ga", 0.0008, 0.3334, 0.5435], ["N", 0.0, 0.5, 0.5298], ["N", 0.1667, 0.8333, 0.5298], ["N", 0.0, 0.0, 0.5298], ["N", 0.1667, 0.3333, 0.5298], ["N", 0.3333, 0.6667, 0.5298], ["N", 0.3333, 0.1667, 0.5298], ["N", 0.5, 0.5, 0.5298], ["N", 0.6667, 0.8333, 0.5298], ["N", 0.5, 0.0, 0.5298], ["N", 0.6667, 0.3333, 0.5298], ["N", 0.8333, 0.6667, 0.5298], ["N", 0.8333, 0.1667, 0.5298], ["Ga", 0.0, 0.5, 0.4881], ["Ga", 0.1667, 0.8333, 0.4881], ["Ga", 0.0, 0.0, 0.4881], ["Ga", 0.1667, 0.3333, 0.4881], ["Ga", 0.3333, 0.6667, 0.4881], ["Ga", 0.3333, 0.1667, 0.4881], ["Ga", 0.5, 0.5, 0.4881], ["Ga", 0.6667, 0.8333, 0.4881], ["Ga", 0.5, 0.0, 0.4881], ["Ga", 0.6667, 0.3333, 0.4881], ["Ga", 0.8333, 0.6667, 0.4881], ["Ga", 0.8333, 0.1667, 0.4881], ["N", 0.1667, 0.6667, 0.4744], ["N", 0.3333, 1.0, 0.4744], ["N", 0.1667, 0.1667, 0.4744], ["N", 0.3333, 0.5, 0.4744], ["N", 0.5, 0.8333, 0.4744], ["N", 0.5, 0.3333, 0.4744], ["N", 0.6667, 0.6667, 0.4744], ["N", 0.8333, 1.0, 0.4744], ["N", 0.6667, 0.1667, 0.4744], ["N", 0.8333, 0.5, 0.4744], ["N", 0.0, 0.8333, 0.4744], ["N", 1.0, 0.3333, 0.4744], ["Ga", 0.1667, 0.6667, 0.4326], ["Ga", 0.3333, 1.0, 0.4326], ["Ga", 0.1667, 0.1667, 0.4326], ["Ga", 0.3333, 0.5, 0.4326], ["Ga", 0.5, 0.8333, 0.4326], ["Ga", 0.5, 0.3333, 0.4326], ["Ga", 0.6667, 0.6667, 0.4326], ["Ga", 0.8333, 1.0, 0.4326], ["Ga", 0.6667, 0.1667, 0.4326], ["Ga", 0.8333, 0.5, 0.4326], ["Ga", 0.0, 0.8333, 0.4326], ["Ga", 1.0, 0.3333, 0.4326], ["N", 0.0, 0.5, 0.419], ["N", 0.1667, 0.8333, 0.419], ["N", 0.0, 0.0, 0.419], ["N", 0.1667, 0.3333, 0.419], ["N", 0.3333, 0.6667, 0.419], ["N", 0.3333, 0.1667, 0.419], ["N", 0.5, 0.5, 0.419], ["N", 0.6667, 0.8333, 0.419], ["N", 0.5, 0.0, 0.419], ["N", 0.6667, 0.3333, 0.419], ["N", 0.8333, 0.6667, 0.419], ["N", 0.8333, 0.1667, 0.419], ["Ga", 0.0, 0.5, 0.3772], ["Ga", 0.1667, 0.8333, 0.3772], ["Ga", 0.0, 0.0, 0.3772], ["Ga", 0.1667, 0.3333, 0.3772], ["Ga", 0.3333, 0.6667, 0.3772], ["Ga", 0.3333, 0.1667, 0.3772], ["Ga", 0.5, 0.5, 0.3772], ["Ga", 0.6667, 0.8333, 0.3772], ["Ga", 0.5, 0.0, 0.3772], ["Ga", 0.6667, 0.3333, 0.3772], ["Ga", 0.8333, 0.6667, 0.3772], ["Ga", 0.8333, 0.1667, 0.3772], ["N", 0.1667, 0.6667, 0.3635], ["N", 0.3333, 1.0, 0.3635], ["N", 0.1667, 0.1667, 0.3635], ["N", 0.3333, 0.5, 0.3635], ["N", 0.5, 0.8333, 0.3635], ["N", 0.5, 0.3333, 0.3635], ["N", 0.6667, 0.6667, 0.3635], ["N", 0.8333, 1.0, 0.3635], ["N", 0.6667, 0.1667, 0.3635], ["N", 0.8333, 0.5, 0.3635], ["N", 0.0, 0.8333, 0.3635], ["N", 1.0, 0.3333, 0.3635], ["H", 0.3333, 1.0, 0.3417], ["H", 0.1667, 0.1667, 0.3417], ["H", 0.3333, 0.5, 0.3417], ["H", 0.5, 0.8333, 0.3417], ["H", 0.6667, 0.6667, 0.3417], ["H", 0.6667, 0.1667, 0.3417], ["H", 0.8333, 0.5, 0.3417], ["H", 0.0, 0.8333, 0.3417], ["H", 1.0, 0.3333, 0.3417], ["Ga", 0.9999, 0.4939, 0.9999], ["Ga", 0.1658, 0.8324, 0.9966], ["Ga", 0.001, 0.0021, 0.9994], ["Ga", 0.1753, 0.3324, 0.0026], ["Ga", 0.332, 0.661, 0.0022], ["Ga", 0.3355, 0.1674, 0.9988], ["Ga", 0.4997, 0.4994, 0.0008], ["Ga", 0.6625, 0.8282, 0.9983], ["Ga", 0.4973, 0.9971, 0.0016], ["Ga", 0.6637, 0.3335, 0.9998], ["Ga", 0.8298, 0.6697, 0.9978], ["Ga", 0.8322, 0.1649, 0.0096], ["N", 0.164, 0.665, 0.0127], ["N", 0.3308, 0.9983, 0.0131], ["N", 0.1688, 0.1631, 0.0145], ["N", 0.3359, 0.4991, 0.016], ["N", 0.4995, 0.8315, 0.0138], ["N", 0.4996, 0.3325, 0.0141], ["N", 0.6655, 0.6661, 0.0139], ["N", 0.8296, 0.9953, 0.0136], ["N", 0.6656, 0.1676, 0.0142], ["N", 0.8329, 0.5009, 0.0122], ["N", 0.9994, 0.8331, 0.012], ["N", 0.0036, 0.3294, 0.0151], ["Ga", 0.1663, 0.6676, 0.0549], ["Ga", 0.3316, 0.9996, 0.0549], ["Ga", 0.1674, 0.1657, 0.0556], ["Ga", 0.3345, 0.5002, 0.0567], ["Ga", 0.5006, 0.8329, 0.0555], ["Ga", 0.4992, 0.3331, 0.0555], ["Ga", 0.6669, 0.6663, 0.0552], ["Ga", 0.833, 0.9963, 0.0562], ["Ga", 0.6642, 0.1672, 0.0567], ["Ga", 0.8331, 0.5009, 0.0545], ["Ga", 0.0002, 0.8326, 0.0542], ["Ga", 0.0029, 0.3354, 0.057], ["N", 0.0, 0.5, 0.0691], ["N", 0.1667, 0.8333, 0.0691], ["N", 0.0, 0.0, 0.0691], ["N", 0.1667, 0.3333, 0.0691], ["N", 0.3333, 0.6667, 0.0691], ["N", 0.3333, 0.1667, 0.0691], ["N", 0.5, 0.5, 0.0691], ["N", 0.6667, 0.8333, 0.0691], ["N", 0.5, 0.0, 0.0691], ["N", 0.6667, 0.3333, 0.0691], ["N", 0.8333, 0.6667, 0.0691], ["N", 0.8333, 0.1667, 0.0691], ["Ga", 0.0, 0.5, 0.1109], ["Ga", 0.1667, 0.8333, 0.1109], ["Ga", 0.0, 0.0, 0.1109], ["Ga", 0.1667, 0.3333, 0.1109], ["Ga", 0.3333, 0.6667, 0.1109], ["Ga", 0.3333, 0.1667, 0.1109], ["Ga", 0.5, 0.5, 0.1109], ["Ga", 0.6667, 0.8333, 0.1109], ["Ga", 0.5, 0.0, 0.1109], ["Ga", 0.6667, 0.3333, 0.1109], ["Ga", 0.8333, 0.6667, 0.1109], ["Ga", 0.8333, 0.1667, 0.1109], ["N", 0.1667, 0.6667, 0.1245], ["N", 0.3333, 1.0, 0.1245], ["N", 0.1667, 0.1667, 0.1245], ["N", 0.3333, 0.5, 0.1245], ["N", 0.5, 0.8333, 0.1245], ["N", 0.5, 0.3333, 0.1245], ["N", 0.6667, 0.6667, 0.1245], ["N", 0.8333, 1.0, 0.1245], ["N", 0.6667, 0.1667, 0.1245], ["N", 0.8333, 0.5, 0.1245], ["N", 0.0, 0.8333, 0.1245], ["N", 1.0, 0.3333, 0.1245], ["Ga", 0.1667, 0.6667, 0.1663], ["Ga", 0.3333, 1.0, 0.1663], ["Ga", 0.1667, 0.1667, 0.1663], ["Ga", 0.3333, 0.5, 0.1663], ["Ga", 0.5, 0.8333, 0.1663], ["Ga", 0.5, 0.3333, 0.1663], ["Ga", 0.6667, 0.6667, 0.1663], ["Ga", 0.8333, 1.0, 0.1663], ["Ga", 0.6667, 0.1667, 0.1663], ["Ga", 0.8333, 0.5, 0.1663], ["Ga", 0.0, 0.8333, 0.1663], ["Ga", 1.0, 0.3333, 0.1663], ["N", 0.0, 0.5, 0.18], ["N", 0.1667, 0.8333, 0.18], ["N", 0.0, 0.0, 0.18], ["N", 0.1667, 0.3333, 0.18], ["N", 0.3333, 0.6667, 0.18], ["N", 0.3333, 0.1667, 0.18], ["N", 0.5, 0.5, 0.18], ["N", 0.6667, 0.8333, 0.18], ["N", 0.5, 0.0, 0.18], ["N", 0.6667, 0.3333, 0.18], ["N", 0.8333, 0.6667, 0.18], ["N", 0.8333, 0.1667, 0.18], ["Ga", 0.0, 0.5, 0.2218], ["Ga", 0.1667, 0.8333, 0.2218], ["Ga", 0.0, 0.0, 0.2218], ["Ga", 0.1667, 0.3333, 0.2218], ["Ga", 0.3333, 0.6667, 0.2218], ["Ga", 0.3333, 0.1667, 0.2218], ["Ga", 0.5, 0.5, 0.2218], ["Ga", 0.6667, 0.8333, 0.2218], ["Ga", 0.5, 0.0, 0.2218], ["Ga", 0.6667, 0.3333, 0.2218], ["Ga", 0.8333, 0.6667, 0.2218], ["Ga", 0.8333, 0.1667, 0.2218], ["N", 0.1667, 0.6667, 0.2354], ["N", 0.3333, 1.0, 0.2354], ["N", 0.1667, 0.1667, 0.2354], ["N", 0.3333, 0.5, 0.2354], ["N", 0.5, 0.8333, 0.2354], ["N", 0.5, 0.3333, 0.2354], ["N", 0.6667, 0.6667, 0.2354], ["N", 0.8333, 1.0, 0.2354], ["N", 0.6667, 0.1667, 0.2354], ["N", 0.8333, 0.5, 0.2354], ["N", 0.0, 0.8333, 0.2354], ["N", 1.0, 0.3333, 0.2354], ["H", 0.3333, 1.0, 0.2572], ["H", 0.1667, 0.1667, 0.2572], ["H", 0.3333, 0.5, 0.2572], ["H", 0.5, 0.8333, 0.2572], ["H", 0.6667, 0.6667, 0.2572], ["H", 0.6667, 0.1667, 0.2572], ["H", 0.8333, 0.5, 0.2572], ["H", 0.0, 0.8333, 0.2572], ["H", 1.0, 0.3333, 0.2572], ["O", 0.4002, 0.5757, 0.6911], ["O", 0.5058, 0.5335, 0.6394], ["Nd", 0.8695, 0.8463, 0.7966], ["O", 0.181, 0.2184, 0.7593], ["Ti", 0.6627, 0.6889, 0.9336], ["O", 0.8401, 0.4874, 0.6805], ["O", 0.3145, 0.2594, 0.8532], ["Nd", 0.3383, 0.1301, 0.7451], ["O", 0.1698, 0.3103, 0.6384], ["O", 0.1979, 0.6043, 0.7857], ["Ti", 0.4945, 0.3463, 0.9365], ["O", 0.9056, 0.3183, 0.7518], ["O", 0.6638, 0.8133, 0.9595], ["O", 0.5392, 0.8598, 0.683], ["Ti", 0.6481, 0.4624, 0.7447], ["O", 0.6749, 0.8399, 0.6379], ["O", 0.5937, 0.5803, 0.7617], ["O", 0.8351, 0.1803, 0.6381], ["O", 0.1982, 0.3434, 0.9638], ["Nd", 0.6635, 0.8146, 0.7264], ["Nd", 0.615, 0.4608, 0.6732], ["O", 0.5069, 0.9995, 0.9625], ["O", 0.2461, 0.7467, 0.8868], ["Ti", 0.75, 0.0539, 0.8152], ["Nd", 0.938, 0.9959, 0.8669], ["O", 0.3496, 0.1841, 0.9595], ["Nd", 0.5702, 0.4841, 0.8102], ["O", 0.8084, 0.6665, 0.9585], ["O", 0.9261, 0.0856, 0.8133], ["Nd", 0.1688, 0.465, 0.6701], ["O", 0.5281, 0.9943, 0.9059], ["O", 0.3317, 0.6328, 0.9636], ["O", 0.6418, 0.5006, 0.9182], ["O", 0.0092, 0.5769, 0.7434], ["Nd", 0.0452, 0.7973, 0.7277], ["O", 0.6394, 0.3297, 0.8339], ["O", 0.971, 0.4361, 0.963], ["Nd", 0.9756, 0.1596, 0.7298], ["O", 0.5187, 0.0954, 0.767], ["O", 0.7431, 0.2029, 0.7977], ["Ti", 0.6816, 0.0061, 0.6617], ["O", 0.1238, 0.6881, 0.6864], ["O", 0.9477, 0.3473, 0.6943], ["O", 0.3845, 0.7302, 0.8273], ["Nd", 0.1499, 0.0229, 0.9299], ["O", 0.8215, 0.6245, 0.8105], ["Nd", 0.8454, 0.497, 0.9349], ["O", 0.0426, 0.1363, 0.9046], ["O", 0.2521, 0.0118, 0.701], ["Ti", 0.3858, 0.4092, 0.8747], ["O", 0.7962, 0.5827, 0.725], ["Ti", 0.8883, 0.4434, 0.7196], ["Ti", 0.7104, 0.1933, 0.7542], ["Nd", 0.209, 0.877, 0.851], ["O", 0.8565, 0.4517, 0.8851], ["O", 0.0414, 0.6544, 0.8421], ["O", 0.3125, 0.5121, 0.8608], ["Ti", 0.587, 0.1291, 0.9339], ["O", 0.683, 0.3361, 0.639], ["O", 0.2226, 0.9028, 0.7616], ["Nd", 0.1591, 0.1229, 0.6664], ["O", 0.4739, 0.6436, 0.9153], ["O", 0.5098, 0.2164, 0.9111], ["O", 0.3429, 0.4599, 0.7978], ["Nd", 0.8279, 0.6349, 0.8632], ["O", 0.563, 0.5314, 0.8609], ["O", 0.4838, 0.3749, 0.7227], ["O", 0.4442, 0.7197, 0.7465], ["O", 0.7685, 0.22, 0.9232], ["Nd", 0.3479, 0.4799, 0.7428], ["O", 0.7585, 0.797, 0.843], ["Nd", 0.3432, 0.7972, 0.931], ["O", 0.0052, 0.0394, 0.9613], ["Ti", 0.9959, 0.6613, 0.6592], ["O", 0.336, 0.1281, 0.6406], ["O", 0.6953, 0.3109, 0.7264], ["O", 0.725, 0.0409, 0.8545], ["O", 0.1391, 0.8002, 0.6365], ["O", 0.6574, 0.8974, 0.7955], ["Nd", 0.6581, 0.2061, 0.8717], ["O", 0.8286, 0.9807, 0.6835], ["Nd", 0.9473, 0.4948, 0.7954], ["O", 0.0515, 0.8773, 0.8844], ["Nd", 0.3982, 0.8405, 0.7795], ["O", 0.3512, 0.6733, 0.6399], ["O", 0.5363, 0.993, 0.6365], ["Nd", 0.34, 0.9153, 0.6669], ["O", 0.0766, 0.9657, 0.8257], ["Ti", 0.5026, 0.6829, 0.6614], ["O", 0.1688, 0.2872, 0.701], ["O", 0.1756, 0.841, 0.9571], ["Nd", 0.1825, 0.2058, 0.8095], ["Nd", 0.0971, 0.5173, 0.8739], ["O", 0.9701, 0.9702, 0.636], ["O", 0.7217, 0.0514, 0.7393], ["Nd", 0.9827, 0.2321, 0.9399], ["Ti", 0.5488, 0.1929, 0.805], ["O", 0.9933, 0.4968, 0.639], ["O", 0.3514, 0.3521, 0.9142], ["O", 0.7536, 0.7866, 0.9023], ["O", 0.6793, 0.387, 0.7772], ["Ti", 0.8374, 0.8346, 0.661], ["O", 0.477, 0.0444, 0.828], ["O", 0.4089, 0.233, 0.7955], ["O", 0.9686, 0.8137, 0.6808], ["O", 0.0796, 0.4183, 0.8268], ["Ti", 0.2619, 0.5492, 0.8156], ["Ti", 0.8109, 0.31, 0.6607], ["O", 0.6723, 0.6956, 0.6824], ["O", 0.4913, 0.4927, 0.961], ["O", 0.9023, 0.908, 0.7456], ["O", 0.169, 0.4655, 0.9182], ["Ti", 0.3185, 0.4912, 0.9389], ["Nd", 0.5492, 0.7547, 0.8669], ["O", 0.682, 0.1541, 0.6802], ["O", 0.8294, 0.6656, 0.6388], ["O", 0.6386, 0.3166, 0.9601]]}, "structure_after_r2scan": {"lattice_angstrom": [[9.567, 5.524, 0.0], [-9.567, 5.524, 0.0], [0.0, 0.0, 46.845]], "sites_fractional": [["Ga", 0.0027, 0.5009, 0.5995], ["Ga", 0.1655, 0.8315, 0.5973], ["Ga", 0.9982, 0.9984, 0.5974], ["Ga", 0.1699, 0.3302, 0.5994], ["Ga", 0.3365, 0.6681, 0.5999], ["Ga", 0.3355, 0.1606, 0.6018], ["Ga", 0.5011, 0.5054, 0.6016], ["Ga", 0.6694, 0.8364, 0.5985], ["Ga", 0.5065, 0.0016, 0.5982], ["Ga", 0.669, 0.3354, 0.6004], ["Ga", 0.8332, 0.6673, 0.6], ["Ga", 0.8372, 0.1713, 0.5985], ["N", 0.1695, 0.6654, 0.5854], ["N", 0.3365, 0.9974, 0.5855], ["N", 0.1702, 0.1632, 0.5857], ["N", 0.3352, 0.5008, 0.5861], ["N", 0.5017, 0.8326, 0.5851], ["N", 0.5, 0.3349, 0.5881], ["N", 0.6681, 0.6682, 0.5858], ["N", 0.8335, 0.0037, 0.5847], ["N", 0.6698, 0.1713, 0.5852], ["N", 0.8355, 0.5017, 0.586], ["N", 0.9989, 0.8316, 0.5847], ["N", 0.0047, 0.3357, 0.5856], ["Ga", 0.1673, 0.666, 0.5437], ["Ga", 0.334, 0.0003, 0.5438], ["Ga", 0.1678, 0.1665, 0.544], ["Ga", 0.334, 0.5003, 0.5442], ["Ga", 0.4999, 0.8329, 0.5436], ["Ga", 0.4998, 0.3337, 0.545], ["Ga", 0.6668, 0.6665, 0.544], ["Ga", 0.833, 0.0006, 0.5433], ["Ga", 0.6672, 0.1678, 0.5436], ["Ga", 0.8336, 0.5003, 0.5441], ["Ga", 0.9992, 0.8326, 0.5433], ["Ga", 0.001, 0.3339, 0.5438], ["N", 0.0, 0.5, 0.5298], ["N", 0.1667, 0.8333, 0.5298], ["N", 0.0, 0.0, 0.5298], ["N", 0.1667, 0.3333, 0.5298], ["N", 0.3333, 0.6667, 0.5298], ["N", 0.3333, 0.1667, 0.5298], ["N", 0.5, 0.5, 0.5298], ["N", 0.6667, 0.8333, 0.5298], ["N", 0.5, 0.0, 0.5298], ["N", 0.6667, 0.3333, 0.5298], ["N", 0.8333, 0.6667, 0.5298], ["N", 0.8333, 0.1667, 0.5298], ["Ga", 0.0, 0.5, 0.4881], ["Ga", 0.1667, 0.8333, 0.4881], ["Ga", 0.0, 0.0, 0.4881], ["Ga", 0.1667, 0.3333, 0.4881], ["Ga", 0.3333, 0.6667, 0.4881], ["Ga", 0.3333, 0.1667, 0.4881], ["Ga", 0.5, 0.5, 0.4881], ["Ga", 0.6667, 0.8333, 0.4881], ["Ga", 0.5, 0.0, 0.4881], ["Ga", 0.6667, 0.3333, 0.4881], ["Ga", 0.8333, 0.6667, 0.4881], ["Ga", 0.8333, 0.1667, 0.4881], ["N", 0.1667, 0.6667, 0.4744], ["N", 0.3333, 1.0, 0.4744], ["N", 0.1667, 0.1667, 0.4744], ["N", 0.3333, 0.5, 0.4744], ["N", 0.5, 0.8333, 0.4744], ["N", 0.5, 0.3333, 0.4744], ["N", 0.6667, 0.6667, 0.4744], ["N", 0.8333, 1.0, 0.4744], ["N", 0.6667, 0.1667, 0.4744], ["N", 0.8333, 0.5, 0.4744], ["N", 0.0, 0.8333, 0.4744], ["N", 1.0, 0.3333, 0.4744], ["Ga", 0.1667, 0.6667, 0.4326], ["Ga", 0.3333, 1.0, 0.4326], ["Ga", 0.1667, 0.1667, 0.4326], ["Ga", 0.3333, 0.5, 0.4326], ["Ga", 0.5, 0.8333, 0.4326], ["Ga", 0.5, 0.3333, 0.4326], ["Ga", 0.6667, 0.6667, 0.4326], ["Ga", 0.8333, 1.0, 0.4326], ["Ga", 0.6667, 0.1667, 0.4326], ["Ga", 0.8333, 0.5, 0.4326], ["Ga", 0.0, 0.8333, 0.4326], ["Ga", 1.0, 0.3333, 0.4326], ["N", 0.0, 0.5, 0.419], ["N", 0.1667, 0.8333, 0.419], ["N", 0.0, 0.0, 0.419], ["N", 0.1667, 0.3333, 0.419], ["N", 0.3333, 0.6667, 0.419], ["N", 0.3333, 0.1667, 0.419], ["N", 0.5, 0.5, 0.419], ["N", 0.6667, 0.8333, 0.419], ["N", 0.5, 0.0, 0.419], ["N", 0.6667, 0.3333, 0.419], ["N", 0.8333, 0.6667, 0.419], ["N", 0.8333, 0.1667, 0.419], ["Ga", 0.0, 0.5, 0.3772], ["Ga", 0.1667, 0.8333, 0.3772], ["Ga", 0.0, 0.0, 0.3772], ["Ga", 0.1667, 0.3333, 0.3772], ["Ga", 0.3333, 0.6667, 0.3772], ["Ga", 0.3333, 0.1667, 0.3772], ["Ga", 0.5, 0.5, 0.3772], ["Ga", 0.6667, 0.8333, 0.3772], ["Ga", 0.5, 0.0, 0.3772], ["Ga", 0.6667, 0.3333, 0.3772], ["Ga", 0.8333, 0.6667, 0.3772], ["Ga", 0.8333, 0.1667, 0.3772], ["N", 0.1667, 0.6667, 0.3635], ["N", 0.3333, 1.0, 0.3635], ["N", 0.1667, 0.1667, 0.3635], ["N", 0.3333, 0.5, 0.3635], ["N", 0.5, 0.8333, 0.3635], ["N", 0.5, 0.3333, 0.3635], ["N", 0.6667, 0.6667, 0.3635], ["N", 0.8333, 1.0, 0.3635], ["N", 0.6667, 0.1667, 0.3635], ["N", 0.8333, 0.5, 0.3635], ["N", 0.0, 0.8333, 0.3635], ["N", 1.0, 0.3333, 0.3635], ["H", 0.3333, 1.0, 0.3417], ["H", 0.1667, 0.1667, 0.3417], ["H", 0.3333, 0.5, 0.3417], ["H", 0.5, 0.8333, 0.3417], ["H", 0.6667, 0.6667, 0.3417], ["H", 0.6667, 0.1667, 0.3417], ["H", 0.8333, 0.5, 0.3417], ["H", 0.0, 0.8333, 0.3417], ["H", 1.0, 0.3333, 0.3417], ["Ga", 0.997, 0.4948, 0.999], ["Ga", 0.1651, 0.8343, 0.9959], ["Ga", 0.9974, 0.0051, 0.999], ["Ga", 0.1736, 0.3342, 0.0016], ["Ga", 0.3301, 0.6625, 0.0008], ["Ga", 0.3324, 0.1674, 0.9969], ["Ga", 0.498, 0.4998, 0.9996], ["Ga", 0.6603, 0.8275, 0.998], ["Ga", 0.4967, 0.9985, 0.0004], ["Ga", 0.6612, 0.3334, 0.9987], ["Ga", 0.8286, 0.6691, 0.997], ["Ga", 0.8315, 0.1658, 0.0089], ["N", 0.1624, 0.6661, 0.0122], ["N", 0.3305, 0.0002, 0.0124], ["N", 0.168, 0.1652, 0.0138], ["N", 0.3352, 0.5013, 0.0152], ["N", 0.4976, 0.8324, 0.0133], ["N", 0.4963, 0.3318, 0.0131], ["N", 0.6643, 0.6654, 0.0135], ["N", 0.8263, 0.995, 0.0139], ["N", 0.6643, 0.1682, 0.0136], ["N", 0.8302, 0.5005, 0.0121], ["N", 0.9983, 0.8352, 0.0112], ["N", 0.0026, 0.3311, 0.0147], ["Ga", 0.1662, 0.6676, 0.0544], ["Ga", 0.3315, 0.0001, 0.0543], ["Ga", 0.1677, 0.1662, 0.0551], ["Ga", 0.3346, 0.5007, 0.056], ["Ga", 0.5001, 0.8329, 0.055], ["Ga", 0.4986, 0.3329, 0.0547], ["Ga", 0.6666, 0.666, 0.0548], ["Ga", 0.8325, 0.9965, 0.056], ["Ga", 0.6639, 0.1673, 0.0562], ["Ga", 0.8326, 0.5008, 0.0542], ["Ga", 1.0, 0.8329, 0.0538], ["Ga", 0.0028, 0.3355, 0.0565], ["N", 0.0, 0.5, 0.0691], ["N", 0.1667, 0.8333, 0.0691], ["N", 0.0, 0.0, 0.0691], ["N", 0.1667, 0.3333, 0.0691], ["N", 0.3333, 0.6667, 0.0691], ["N", 0.3333, 0.1667, 0.0691], ["N", 0.5, 0.5, 0.0691], ["N", 0.6667, 0.8333, 0.0691], ["N", 0.5, 0.0, 0.0691], ["N", 0.6667, 0.3333, 0.0691], ["N", 0.8333, 0.6667, 0.0691], ["N", 0.8333, 0.1667, 0.0691], ["Ga", 0.0, 0.5, 0.1109], ["Ga", 0.1667, 0.8333, 0.1109], ["Ga", 0.0, 0.0, 0.1109], ["Ga", 0.1667, 0.3333, 0.1109], ["Ga", 0.3333, 0.6667, 0.1109], ["Ga", 0.3333, 0.1667, 0.1109], ["Ga", 0.5, 0.5, 0.1109], ["Ga", 0.6667, 0.8333, 0.1109], ["Ga", 0.5, 0.0, 0.1109], ["Ga", 0.6667, 0.3333, 0.1109], ["Ga", 0.8333, 0.6667, 0.1109], ["Ga", 0.8333, 0.1667, 0.1109], ["N", 0.1667, 0.6667, 0.1245], ["N", 0.3333, 1.0, 0.1245], ["N", 0.1667, 0.1667, 0.1245], ["N", 0.3333, 0.5, 0.1245], ["N", 0.5, 0.8333, 0.1245], ["N", 0.5, 0.3333, 0.1245], ["N", 0.6667, 0.6667, 0.1245], ["N", 0.8333, 1.0, 0.1245], ["N", 0.6667, 0.1667, 0.1245], ["N", 0.8333, 0.5, 0.1245], ["N", 0.0, 0.8333, 0.1245], ["N", 1.0, 0.3333, 0.1245], ["Ga", 0.1667, 0.6667, 0.1663], ["Ga", 0.3333, 1.0, 0.1663], ["Ga", 0.1667, 0.1667, 0.1663], ["Ga", 0.3333, 0.5, 0.1663], ["Ga", 0.5, 0.8333, 0.1663], ["Ga", 0.5, 0.3333, 0.1663], ["Ga", 0.6667, 0.6667, 0.1663], ["Ga", 0.8333, 1.0, 0.1663], ["Ga", 0.6667, 0.1667, 0.1663], ["Ga", 0.8333, 0.5, 0.1663], ["Ga", 0.0, 0.8333, 0.1663], ["Ga", 1.0, 0.3333, 0.1663], ["N", 0.0, 0.5, 0.18], ["N", 0.1667, 0.8333, 0.18], ["N", 0.0, 0.0, 0.18], ["N", 0.1667, 0.3333, 0.18], ["N", 0.3333, 0.6667, 0.18], ["N", 0.3333, 0.1667, 0.18], ["N", 0.5, 0.5, 0.18], ["N", 0.6667, 0.8333, 0.18], ["N", 0.5, 0.0, 0.18], ["N", 0.6667, 0.3333, 0.18], ["N", 0.8333, 0.6667, 0.18], ["N", 0.8333, 0.1667, 0.18], ["Ga", 0.0, 0.5, 0.2218], ["Ga", 0.1667, 0.8333, 0.2218], ["Ga", 0.0, 0.0, 0.2218], ["Ga", 0.1667, 0.3333, 0.2218], ["Ga", 0.3333, 0.6667, 0.2218], ["Ga", 0.3333, 0.1667, 0.2218], ["Ga", 0.5, 0.5, 0.2218], ["Ga", 0.6667, 0.8333, 0.2218], ["Ga", 0.5, 0.0, 0.2218], ["Ga", 0.6667, 0.3333, 0.2218], ["Ga", 0.8333, 0.6667, 0.2218], ["Ga", 0.8333, 0.1667, 0.2218], ["N", 0.1667, 0.6667, 0.2354], ["N", 0.3333, 1.0, 0.2354], ["N", 0.1667, 0.1667, 0.2354], ["N", 0.3333, 0.5, 0.2354], ["N", 0.5, 0.8333, 0.2354], ["N", 0.5, 0.3333, 0.2354], ["N", 0.6667, 0.6667, 0.2354], ["N", 0.8333, 1.0, 0.2354], ["N", 0.6667, 0.1667, 0.2354], ["N", 0.8333, 0.5, 0.2354], ["N", 0.0, 0.8333, 0.2354], ["N", 1.0, 0.3333, 0.2354], ["H", 0.3333, 1.0, 0.2572], ["H", 0.1667, 0.1667, 0.2572], ["H", 0.3333, 0.5, 0.2572], ["H", 0.5, 0.8333, 0.2572], ["H", 0.6667, 0.6667, 0.2572], ["H", 0.6667, 0.1667, 0.2572], ["H", 0.8333, 0.5, 0.2572], ["H", 0.0, 0.8333, 0.2572], ["H", 1.0, 0.3333, 0.2572], ["O", 0.393, 0.5818, 0.6922], ["O", 0.5139, 0.5419, 0.641], ["Nd", 0.8836, 0.8767, 0.7969], ["O", 0.1939, 0.252, 0.7575], ["Ti", 0.6563, 0.6837, 0.9331], ["O", 0.8545, 0.5039, 0.6809], ["O", 0.3223, 0.3147, 0.8504], ["Nd", 0.3397, 0.1505, 0.744], ["O", 0.174, 0.3153, 0.638], ["O", 0.2086, 0.6512, 0.7896], ["Ti", 0.481, 0.3426, 0.9343], ["O", 0.9177, 0.3401, 0.7534], ["O", 0.6565, 0.8066, 0.9595], ["O", 0.5382, 0.8698, 0.6835], ["Ti", 0.6602, 0.4834, 0.7451], ["O", 0.6768, 0.8502, 0.6384], ["O", 0.6028, 0.6005, 0.7615], ["O", 0.8329, 0.1884, 0.6383], ["O", 0.1954, 0.3544, 0.963], ["Nd", 0.6756, 0.8432, 0.7281], ["Nd", 0.6382, 0.4899, 0.6752], ["O", 0.506, 0.0041, 0.9613], ["O", 0.2434, 0.7742, 0.8874], ["Ti", 0.7646, 0.0757, 0.8144], ["Nd", 0.9695, 0.0402, 0.863], ["O", 0.3347, 0.1803, 0.957], ["Nd", 0.5763, 0.5007, 0.8102], ["O", 0.8083, 0.6619, 0.9577], ["O", 0.9468, 0.1236, 0.8131], ["Nd", 0.1715, 0.4658, 0.6698], ["O", 0.5396, 0.9926, 0.9049], ["O", 0.3289, 0.6426, 0.9619], ["O", 0.6323, 0.499, 0.9168], ["O", 0.0101, 0.6024, 0.7465], ["Nd", 0.0502, 0.8177, 0.7275], ["O", 0.6235, 0.3324, 0.8339], ["O", 0.9656, 0.439, 0.9622], ["Nd", 0.9862, 0.1852, 0.7302], ["O", 0.523, 0.1207, 0.7645], ["O", 0.7342, 0.2103, 0.7979], ["Ti", 0.6766, 0.0177, 0.6621], ["O", 0.1304, 0.7086, 0.688], ["O", 0.9584, 0.3642, 0.6958], ["O", 0.4236, 0.7682, 0.8253], ["Nd", 0.1225, 0.0107, 0.93], ["O", 0.8214, 0.6539, 0.8125], ["Nd", 0.8281, 0.4847, 0.9339], ["O", 0.0485, 0.145, 0.905], ["O", 0.2529, 0.028, 0.7007], ["Ti", 0.3984, 0.4559, 0.8743], ["O", 0.8024, 0.6019, 0.7233], ["Ti", 0.9015, 0.4657, 0.7212], ["Ti", 0.7204, 0.2147, 0.7546], ["Nd", 0.2117, 0.8988, 0.8492], ["O", 0.8616, 0.4716, 0.8842], ["O", 0.0464, 0.6796, 0.8405], ["O", 0.3259, 0.5624, 0.861], ["Ti", 0.5906, 0.1294, 0.9316], ["O", 0.6881, 0.3497, 0.6403], ["O", 0.2284, 0.926, 0.7603], ["Nd", 0.1563, 0.1264, 0.6662], ["O", 0.4709, 0.646, 0.9136], ["O", 0.5154, 0.2187, 0.9092], ["O", 0.3538, 0.4932, 0.7969], ["Nd", 0.8368, 0.6747, 0.864], ["O", 0.5748, 0.5715, 0.8585], ["O", 0.4973, 0.3944, 0.7223], ["O", 0.4554, 0.7455, 0.7468], ["O", 0.7748, 0.2332, 0.9213], ["Nd", 0.3721, 0.5069, 0.743], ["O", 0.7832, 0.8454, 0.845], ["Nd", 0.3454, 0.8102, 0.9307], ["O", 0.9933, 0.0492, 0.9616], ["Ti", 0.0018, 0.6754, 0.6605], ["O", 0.3273, 0.1207, 0.6404], ["O", 0.7108, 0.3348, 0.7267], ["O", 0.7306, 0.0703, 0.8535], ["O", 0.1455, 0.8058, 0.6365], ["O", 0.6897, 0.9226, 0.7928], ["Nd", 0.677, 0.2382, 0.8716], ["O", 0.8329, 0.9944, 0.6844], ["Nd", 0.9645, 0.5323, 0.7968], ["O", 0.0492, 0.8974, 0.8824], ["Nd", 0.4025, 0.8673, 0.7787], ["O", 0.3514, 0.6734, 0.6402], ["O", 0.532, 0.0014, 0.6371], ["Nd", 0.335, 0.9267, 0.6677], ["O", 0.096, 0.0039, 0.8245], ["Ti", 0.5013, 0.6907, 0.6634], ["O", 0.1646, 0.2869, 0.6985], ["O", 0.178, 0.8472, 0.9563], ["Nd", 0.1964, 0.2445, 0.8069], ["Nd", 0.1036, 0.549, 0.8732], ["O", 0.9707, 0.9807, 0.6361], ["O", 0.7333, 0.0756, 0.7386], ["Nd", 0.989, 0.2476, 0.938], ["Ti", 0.5395, 0.2037, 0.8039], ["O", 0.0005, 0.503, 0.6397], ["O", 0.3521, 0.3639, 0.912], ["O", 0.7528, 0.7829, 0.903], ["O", 0.6973, 0.4154, 0.778], ["Ti", 0.8385, 0.8527, 0.6625], ["O", 0.4406, 0.0425, 0.8225], ["O", 0.4149, 0.2624, 0.7925], ["O", 0.9747, 0.8298, 0.6806], ["O", 0.0951, 0.4517, 0.8275], ["Ti", 0.2834, 0.5878, 0.8168], ["Ti", 0.8185, 0.3238, 0.6616], ["O", 0.6734, 0.7127, 0.6844], ["O", 0.4857, 0.4917, 0.9599], ["O", 0.9153, 0.9289, 0.746], ["O", 0.1656, 0.4687, 0.9157], ["Ti", 0.3155, 0.4989, 0.9373], ["Nd", 0.5699, 0.7934, 0.8673], ["O", 0.6883, 0.1678, 0.6811], ["O", 0.8331, 0.6734, 0.64], ["O", 0.6313, 0.3138, 0.9592]]}, "definitions": "The barrier for holes is the channel's valence edge less the insulator's, and that for electrons is the insulator's conduction edge less the channel's. By our own rule, the glass's valence edge passes over one filled level for every 20 anions, which in oxides usually puts it 0.2 to 0.7 eV under the highest, and with nitrogen can put it further. Its conduction edge passes over up to as many empty levels that are spread over fewer than ten atoms.", "run_times": ["r²SCAN and HSE06 on the channel's crystal in our DFT code (4 atoms): 11 s on 16 vCPUs (Intel Xeon).", "melt, quench and vibrations of the glass with PET-MAD, 6 runs (100 atoms): 1,339 to 1,452 s each on 4 vCPUs (AMD EPYC).", "r²SCAN relaxation of the glass in our DFT code, 6 runs (100 atoms): 347 to 812 s each on 16 vCPUs (AMD EPYC, Intel Xeon).", "levels of the glass in our DFT code, once with HSE06 and twice with dielectric-dependent PBE0, 6 runs (100 atoms): 278 to 523 s each on 16 vCPUs (AMD EPYC, Intel Xeon).", "melt and quench of the insulator on the channel with PET-MAD, 10 runs (285 atoms): 710 to 1,523 s each on 16 vCPUs (AMD EPYC, Intel Xeon).", "r²SCAN relaxation of the stack in our DFT code, 10 runs (375 atoms): 509 to 1,657 s each on 16 vCPUs (AMD EPYC, Intel Xeon)."]}